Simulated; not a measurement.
{"formula": "Ti6VNi5", "space_group": "P2/m", "property": "orbital make-up of the electronic states", "method": {"name": "r²SCAN, with Löwdin's projections of the states", "program": "our DFT code", "known_error": "In our tests on 61 crystals, our DFT code and VASP agreed within 0.05 eV on a centre and 1 point on a share nine times in ten, but another choice of orbitals often changes a share by 10 to 60% of itself, and typically moves a centre by 0.1 eV, or by 0.3 for an early metal's d and 0.7 for a metal's p."}, "notes": ["Our DFT code projects the states on free atoms' orbitals, made orthogonal by Löwdin's method, and our own script averages over energy, so counts and shares are approximate.", "A shell's centre is the mean energy of the middle 80% of its filled states, over all its element's atoms, and its marks are the means around their 10% and 90% points. Its count includes its share of the bonds, so a formally empty shell has one too.", "Energies are from the Fermi level, and states are counted down to −12 eV, or −17 for Ti 3d and V 3d. A shell may have gaps between its marks, so its centre is a mean and needn't be a level. Weight in a distant band can pull a mark far out, and the centre too.", "Densities of states are of both spins, and are converged to about 5%, except beside narrow peaks and in dips. Those at the Fermi level are averaged over about 0.1 eV, so beside a steep edge they take in its tail.", "The rest of the states lies in shells that aren't named, such as most elements' outer s, or in no orbital, as between the atoms. Most metals' empty p shells aren't projected on, so their neighbours' counts and shares take in part of that weight.", "The remaining notes are on the crystal's structure and ground state.", "A non-collinear magnetic order, of which none was calculated, may be lower.", "r²SCAN can give a metal moments that are too large, or that the real one lacks, and can choose the wrong order."], "structure": {"cell": {"a": 4.358, "b": 5.952, "c": 6.57, "beta": 104.93}, "sites": [["Ti", "2i", 0, 0.2564, 0], ["Ti", "4o", 0.3548, 0.2513, 0.6531], ["V", "1d", 0.5, 0, 0], ["Ni", "1e", 0.5, 0.5, 0], ["Ni", "2m", 0.1048, 0, 0.3135], ["Ni", "2n", 0.1026, 0.5, 0.3188]], "relaxed_in": "r²SCAN", "starting_structure": "a calculated one from the Alexandria database"}, "values": {"filled_shells": {"Ti 3d": {"electrons_per_atom": 3.0, "centre_eV": -2.05, "lower_mark_eV": -3.9, "upper_mark_eV": -0.3}, "V 3d": {"electrons_per_atom": 4.0, "centre_eV": -1.72, "lower_mark_eV": -3.5, "upper_mark_eV": -0.7}, "Ni 3d": {"electrons_per_atom": 8.8, "centre_eV": -2.53, "lower_mark_eV": -3.5, "upper_mark_eV": -1.3}}, "states_at_the_fermi_level_per_eV_per_atom": 0.81, "mean_states_per_eV_per_atom_in_ranges_from_the_fermi_level": {"−1.5 to 0 eV": 0.93, "−0.3 to 0 eV": 0.81, "0 to 0.3 eV": 0.99, "0 to 1.5 eV": 1.12}, "shares_at_the_fermi_level_percent": {"Ti 3d": 55, "Ni 3d": 23, "V 3d": 7, "the rest": 15}, "states_at_the_fermi_level_per_eV_per_atom_of_its_element": {"Ti 3d": 0.89, "V 3d": 0.72, "Ni 3d": 0.45}}, "ground_state": {"method": "r²SCAN", "program": "our DFT code", "energy_above_hull_meV_per_atom": 49, "magnetic_order": "ferrimagnetic"}, "notes_on_the_results": {"notes": ["Within 1.5 eV of the Fermi level the density of states, per eV and atom and averaged over about 0.1 eV, is highest (1.37) at +0.55 eV. Within 1.5 eV of the Fermi level it is lowest (0.77) at −1.00 eV."]}, "run_times": {"this_property": ["Our DFT code, r²SCAN single point with density of states (12 atoms, 324 k-points, 1,936-point k-mesh for the density of states, spin-polarised): 3.2 min on 16 vCPUs (Intel Xeon)."]}}